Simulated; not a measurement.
{"formula": "Pr5Tl3", "space_group": "I4/mcm", "property": "plasma frequency and Fermi velocity", "method": {"name": "r²SCAN", "program": "Our DFT code and BoltzTraP2 26.3.1", "known_error": "In our tests on 28 metals, its plasma frequencies missed the measured ones by 13% in the median and were mostly too high, most of all in the magnets Fe and FeSn, at 1.7 and 2.6 times the measured."}, "notes": ["BoltzTraP2 interpolated the bands from 357 irreducible k-points. The sums over the Fermi surface are at 300 K, without spin–orbit coupling. The plasma frequency is Drude's, unscreened. All electrons are taken to have one mean free path λ, which isn't calculated. Correlations that make electrons heavier are left out.", "These are the figures of the magnetic order that is given, and can change much with that order.", "The remaining notes are on the crystal's structure and ground state.", "Pr is calculated as trivalent, with its 4f electrons held in the core, so their moment and levels are left out. Its PAW file is pslibrary's, regenerated with an added f projector that was set by agreement with VASP.", "The ground state's values with spin–orbit coupling are our DFT code's without it, plus the changes that VASP finds in r²SCAN, since our DFT code can't add it with our PAW files that hold 4f electrons in the core."], "caution": "The crystal's structure or ground state is in some doubt; see the notes after the results.", "structure": {"cell": {"a": 12.682, "c": 6.351}, "sites": [["Pr", "4b", 0, 0.5, 0.25], ["Pr", "16k", 0.0865, 0.2172, 0], ["Tl", "4a", 0, 0, 0.25], ["Tl", "8h", 0.1599, 0.6599, 0]], "relaxed_in": "r²SCAN", "starting_structure": "a calculated one from the Materials Project"}, "values": {"plasma_frequency_eV": 1.94, "rms_fermi_velocity_1e5_m_per_s": 2.6, "resistivity_times_mean_free_path_1e-16_ohm_m2": 39.0, "lowest_plasma_frequency_eV": 1.41, "highest_plasma_frequency_eV": 2.69, "resistivity_times_mean_free_path_along_best_axis_1e-16_ohm_m2": 23.9, "resistivity_times_mean_free_path_along_worst_axis_1e-16_ohm_m2": 56.9, "spin_polarisation_of_current_percent": -22}, "ground_state": {"method": "r²SCAN", "program": "our DFT code", "energy_above_hull_meV_per_atom": 0, "magnetic_order_without_4f_moments": "ferrimagnetic", "kind_of_order_is_decided_in_this_method": false}, "notes_on_the_results": {"notes": ["The plasma frequency is 1.41 eV in the ab plane and 2.69 along c, with a root mean square of 1.94.", "The resistivity times λ is 56.9 × 10⁻¹⁶ Ω m² in the ab plane and 23.9 along c, with a harmonic mean of 39.0.", "The mean plasma frequency is 1.21 eV for the majority spin and 1.51 eV for the minority spin, which add in squares. In these sums the two spins have 0.40 and 0.27 states per eV and atom, with root-mean-square velocities of 2.11 and 3.20 × 10⁵ m/s. With one relaxation time, the current's spin polarisation is 22%, in favour of the minority spin.", "The remaining notes are on the crystal's structure and ground state.", "The magnetic order is undecided, since the lowest states are too close to rank with confidence. DFT often gives a metal weak moments, outside its 4f shells, that the real one lacks, so this one's may not be real."]}, "run_times": {"this_property": ["Our DFT code, r²SCAN single point with band energies, 5 runs (16 atoms, 180 k-points, spin-polarised): from 43 s (bands at 26 k-points) to 2.0 min (bands at 320 k-points) on 16 vCPUs (AMD EPYC), summing to 7.5 min.", "BoltzTraP2, band interpolation and Boltzmann transport, 3 runs (16 atoms): from 4 s (25 bands, 26 irreducible k-points) to 6 s (25 bands, 357 irreducible k-points) on 4 vCPUs (AMD EPYC), summing to 14 s.", "Together these used 2.0 vCPU-hours."]}}